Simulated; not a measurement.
{"formula": "Sr2Ca2Co3FeO12", "space_group": "Pm", "property": "band gap", "method": {"name": "HSE06, without phonons or spin–orbit coupling", "program": "dft", "known_error": "In our tests HSE06 and r²SCAN disagreed on which magnets are half-metals, as on Co₂MnSi and Co₂FeSi, and we have no test of one spin's gap against measurement."}, "notes": ["HSE06 exaggerates a metal's splitting of the spins, and can make a half-metal of one that really has no such gap, or no moments.", "The calculation keeps the crystal's symmetry, so it could miss a gap that needs orbitals or charges to order, or atoms to pair.", "The remaining notes are on the crystal's structure and ground state.", "r²SCAN+U can choose the wrong magnetic order, or give one to a crystal that really has none."], "caution": "The crystal's structure or ground state is in some doubt; see the notes after the results.", "structure": {"cell": {"a": 7.589, "b": 7.651, "c": 7.64, "beta": 89.5}, "sites": [["Sr", "1a", 0, 0, 0], ["Sr", "1a", 0.0001, 0, 0.4997], ["Sr", "1b", 0.0016, 0.5, -0.0022], ["Sr", "1b", 0.5025, 0.5, 0.518], ["Ca", "1a", 0.5033, 0, 0.5416], ["Ca", "1a", 0.4995, 0, 1.0222], ["Ca", "1b", 0.5044, 0.5, 1.024], ["Ca", "1b", 1.0061, 0.5, 0.4971], ["Co", "2c", 0.253, 0.2493, 0.2596], ["Co", "2c", 0.2554, 0.2511, 0.7596], ["Co", "2c", 0.7503, 0.252, 0.76], ["Fe", "2c", 0.7489, 0.2494, 0.2605], ["O", "1a", 0.2393, 0, 0.2269], ["O", "1a", 0.2963, 0, 0.792], ["O", "1a", 0.7075, 0, 0.7901], ["O", "1a", 0.7599, 0, 0.2327], ["O", "1b", 0.2129, 0.5, 0.722], ["O", "1b", 0.265, 0.5, 0.285], ["O", "1b", 0.7429, 0.5, 0.2853], ["O", "1b", 0.7919, 0.5, 0.7203], ["O", "2c", 0.0133, 0.2633, 0.2756], ["O", "2c", 0.2707, 0.2199, 0.5289], ["O", "2c", 0.2462, 0.2774, 0.9896], ["O", "2c", 0.4895, 0.2396, 0.2422], ["O", "2c", 0.5204, 0.29, 0.7765], ["O", "2c", 0.7575, 0.2773, 0.0191], ["O", "2c", 0.7302, 0.2194, 0.5022], ["O", "2c", 0.9825, 0.2191, 0.7502]], "relaxed_in": "r²SCAN+U (U = 2.3 eV on Co and 2.5 eV on Fe)", "starting_structure": "a calculated one from the Materials Project"}, "values": {"band_gap_eV": 0.0, "gap_of_one_spin_eV": 1.54, "sizes_of_the_largest_moments_within_atomic_spheres_μB": {"Fe": 3.44, "Co": 2.63, "O": 0.21}}, "ground_state": {"method": "r²SCAN+U", "program": "dft", "energy_above_hull_meV_per_atom": 86, "band_gap_eV": 0.0, "magnetic_order": "ferromagnetic", "kind_of_order_is_decided_in_this_method": false}, "notes_on_the_results": {"notes": ["It is a half-metal in HSE06: the minority spin has a gap of 1.54 eV, with the Fermi level about 0.6 eV above the gap's lower edge.", "In r²SCAN+U it is a half-metal too.", "The remaining notes are on the crystal's structure and ground state.", "The crystal's relaxation moved far from the starting structure.", "The magnetic order is undecided, since the lowest states are too close to rank with confidence.", "The crystal comes out as a metal with its U, which suits insulators: a U favours moments, and an order of charges or orbitals that would open a gap can be missed."]}, "run_times": {"this_property": ["HSE06 single point with band energies, 2 runs (40 atoms, 36 k-points, bands at 10 k-points, spin-polarised): 3.3 to 6.1 min each on 32 vCPUs.", "PBEsol+U single point, 2 runs (40 atoms, 8 k-points, spin-polarised): 25 to 36 s each on 4 vCPUs (AMD EPYC).", "PBEsol+U search for the lowest filling of the orbitals (40 atoms, 8 k-points, spin-polarised, light settings): 7.4 min on 16 vCPUs (AMD EPYC).", "Together these used 7.1 vCPU-hours."]}}